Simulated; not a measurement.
{"formula": "TiGeTe3", "space_group": "Pnma", "property": "Bader charges", "method": {"name": "r²SCAN+rVV10, with Bader's analysis of the density", "program": "our DFT code", "known_error": "In our tests on over 100 crystals, our DFT code's and VASP's mean charges of an element differed by 0.01 e in the median, and by about 0.3 e at most, in perchlorates, where our DFT code's match a calculation with all the electrons."}, "notes": ["Sites are numbered by element in the order of the structure's list, and are given only where an element's atoms differ by 0.05 e or more.", "A Bader charge is not an oxidation state: in a salt it's usually smaller, and in an alloy it also counts how the atoms share the space.", "Our own script averages the atoms' charges, and gives any maximum of the density on a bond between two like atoms of a non-metal or metalloid to those atoms.", "Electrons between the atoms, as in an electride, count as an atom's unless the density has a maximum there.", "The values leave out spin–orbit coupling.", "The remaining notes are on the crystal's structure and ground state.", "The ground state's band edges weren't searched for again with spin–orbit coupling, so its gap with that may be too wide. The ground state's two gaps alone don't show whether spin–orbit coupling has inverted the bands."], "caution": "The crystal's structure or ground state is in some doubt; see the notes after the results.", "values": {"mean_charges_e": {"Ti": 1.5, "Ge": 0.42, "Te": -0.64}, "charges_of_unlike_sites_e": {"Te1": -0.8, "Te2": -0.65, "Te3": -0.47}, "mean_basin_volumes_Å3": {"Ti": 11.1, "Ge": 23.9, "Te": 36.9}}, "structure": {"cell": {"a": 10.02, "b": 3.909, "c": 14.886}, "sites": [["Ti", "4c", 0.1517, 0.25, 0.0414], ["Ge", "4c", 0.0667, 0.25, 0.6421], ["Te", "4c", 0.0112, 0.25, 0.8841], ["Te", "4c", 0.1762, 0.25, 0.4733], ["Te", "4c", 0.2735, 0.25, 0.2099]], "relaxed_in": "r²SCAN+rVV10", "starting_structure": "a calculated one from the Alexandria database"}, "ground_state": {"method": "r²SCAN+rVV10", "program": "our DFT code", "energy_above_hull_meV_per_atom": 45, "magnetic_order": "none"}, "notes_on_the_results": {"notes": ["The remaining notes are on the crystal's structure and ground state.", "The ground state's bands, in r²SCAN+rVV10, touch or overlap only slightly, and that functional can close a real gap."]}, "run_times": {"this_property": ["Our DFT code, r²SCAN+rVV10 single point with Bader charges (20 atoms, 72 k-points): 51 s on 16 vCPUs (Intel Xeon)."]}}